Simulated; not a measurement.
{"title": "Ligand's substitution by a radical, on hydroxylated anatase TiO₂(001), with 4.7 terminal OH per nm²: first TiCl₄ binds at O–H and loses Cl as HCl; and in this step the radical OH replaces the grafted group's Cl, which leaves as a radical", "sort": "ligand's substitution by a radical", "process": "Steps of this sort occur in a plasma's half-cycle of atomic layer deposition. These molecules and this surface are one of many combinations that were calculated for comparison, and need not be a working process.", "equation": "O–TiCl₃* + OH → O–TiCl₂(OH)* + Cl", "notation": "A star marks what is bound to the surface. The atoms before a grafted atom count the surface's hydrogens that its ligands have taken, and it may be bonded to more.", "surface": "hydroxylated anatase TiO₂(001), with 4.7 terminal OH per nm², carrying the product of O–H* + TiCl₄ → O–TiCl₃* + HCl. Its Ti atom is bonded to one O and one OH of the face's own", "molecules": ["TiCl₄, titanium tetrachloride", "OH, hydroxyl radical"], "series": [{"series": "on several surfaces: first TiCl₄ binds at X–H and loses Cl as HCl; and in this step the radical OH replaces the grafted group's Cl, which leaves as a radical", "what_changes": "the surface", "here": "hydroxylated anatase TiO₂(001), with 4.7 terminal OH per nm²"}, {"series": "on hydroxylated anatase TiO₂(001), with 4.7 terminal OH per nm²: first TiL₄ binds at O–H and loses L as HL; and in this step the radical OH replaces the grafted group's L, which leaves as a radical", "what_changes": "the ligand L", "here": "Cl"}, {"series": "on hydroxylated anatase TiO₂(001), with 4.7 terminal OH per nm²: first TiCl₄ binds at O–H and loses Cl as HCl; and in this step the radical R replaces the grafted group's Cl, which leaves as a radical", "what_changes": "the radical R", "here": "OH"}], "method": {"slab": "The slab was cut from the bulk crystal, with 4 trilayers, of which the lowest 2 are held. Split water has opened every third row of its Ti–O–Ti bridges, at places that were sought with the learned potential PET-MAD and ranked in r²SCAN+rVV10. Its back has the same ending, which is held too. The cell has r²SCAN+rVV10's own lattice constants. The spacing of the opened rows is this cell's, and the slab leaves out the real clean face's reconstruction. One OH in six gives no hydrogen bond. For this record DFT relaxed all but the 63 held atoms of the slab's 129 (Ti₃₇H₁₁O₇₈Cl₃), in a periodic cell of 11.33 by 11.33 Å at 90° (1.28 nm²) that is 30 Å high.", "dft": "Plane-wave PAW DFT in our DFT code, with a cutoff of 540 eV (around which the plane waves fade out), a 2×2 mesh of k-points shifted from Γ by 0.5 and 0.5 of a step, Gaussian smearing of 0.01 eV and a dipole correction. Each gas is one molecule in a box, at the same cutoff. Structures were converged on r²SCAN+rVV10's own forces, to 0.03 eV/Å unless a doubt says otherwise, by our optimiser, in which a learned potential only chooses the next point. Each energy is then a single point with a search for lower electronic states, magnetic ones included. The values in HSE06-D3(BJ), rev-vdW-DF2, RPBE and ωB97M-V are such single points on r²SCAN+rVV10's structures, and not those methods' own minima or saddles. RPBE has no dispersion term, so can put a state that dispersion binds, as it does a large adsorbed molecule, far too high.", "search": "The radical was set down by rule at the 2 most open sites, and the path was sought in DFT from there. A wider search, with a learned potential, gave no path that DFT followed without other bonds changing. Each saddle has a negative curvature in DFT, and was followed down on both sides. Another path, or another reaction altogether, may exist.", "zero_point_terms": "They are harmonic, from the vibrations of 9 atoms at and around the reacting bonds, with all the others held. Each is for r²SCAN+rVV10's own states, and needn't suit a method whose value is between others.", "warnings": "The optimiser's points go through the program's interface for dynamics, which can warn of a trajectory's energy whenever the search jumps to an unrelated structure. A real change of electronic state at a given structure shows against its single point, and is then listed as a doubt."}, "known_errors": ["This sort of step hasn't been checked against measurements. Where 17 of our saddles' energies from the gas were set against experiments, mostly for small molecules on silicon and metals, r²SCAN+rVV10 was off by 0.38 eV on average (70% of their mean size), and too low in 16. On the same structures the error was 0.30 eV (55%) in rev-vdW-DF2, 0.28 eV (51%) in RPBE.", "On our structures, mostly of non-metals, VASP's single points repeated 133 of r²SCAN+rVV10's barriers to 0.008 eV on average (1% of their mean size), and 159 reaction energies to 0.012 eV (1%). A finer k-mesh moved such values by under 0.01 eV on average (under 1%), and by 0.17 eV at most.", "Energies are electronic ones, extrapolated to no smearing, with no zero-point, thermal or entropy terms and no spin–orbit coupling. They hold for this slab and coverage, and the slab's size wasn't varied for this case."], "doubts": ["Some of these results are doubtful; see the notes after them."], "reacting_bonds": {"site_and_mechanism": "at the grafted Ti", "bonds_to_form": ["Ti126–O130"], "bonds_to_break": ["Ti126–Cl127"]}, "outcome": "One saddle was found on the path. The path's largest rise is from the path's start to the products apart.", "values": [{"quantity": "barrier", "definition": "The energy of the saddle less that of the path's start.", "eV": {"r²SCAN+rVV10": 0.16, "HSE06-D3(BJ)": 0.08, "rev-vdW-DF2": 0.14, "RPBE": 0.06, "ωB97M-V": -0.02}, "agreement": "The slab's 4 methods with dispersion lie on both sides of zero, and span 0.18 eV, or 112% of r²SCAN+rVV10's value.", "zero_point_term_to_add_eV": {"r²SCAN+rVV10": -0.02}}, {"quantity": "saddle's energy from the gas", "definition": "The energy of the saddle less that of the reactants apart. It's negative where the saddle lies below the gas's level.", "eV": {"r²SCAN+rVV10": -1.0, "HSE06-D3(BJ)": -0.88, "rev-vdW-DF2": -1.22, "RPBE": -0.75, "ωB97M-V": -0.83}, "agreement": "The slab's 4 methods with dispersion agree on the sign, and span 0.39 eV, or 39% of r²SCAN+rVV10's value. RPBE, without dispersion, has the same sign as r²SCAN+rVV10.", "zero_point_term_to_add_eV": {"r²SCAN+rVV10": 0.1}}, {"quantity": "reverse barrier", "definition": "The energy of the saddle less that of the path's end.", "eV": {"r²SCAN+rVV10": 0.04, "HSE06-D3(BJ)": 0.05, "rev-vdW-DF2": 0.04, "RPBE": 0.03, "ωB97M-V": 0.03}, "agreement": "The slab's 4 methods with dispersion span 0.02 eV.", "zero_point_term_to_add_eV": {"r²SCAN+rVV10": 0.0}}, {"quantity": "largest rise", "definition": "Each method's own largest rise from one state to a later one, between the reactants and the products, among the states that it calculated. In r²SCAN+rVV10 it's from the path's start to the products apart.", "eV": {"r²SCAN+rVV10": 0.52, "HSE06-D3(BJ)": 0.3, "rev-vdW-DF2": 0.54, "RPBE": 0.06, "ωB97M-V": 0.13}, "agreement": "The slab's 4 methods with dispersion span 0.41 eV, or 79% of r²SCAN+rVV10's value.", "zero_point_term_to_add_eV": {"r²SCAN+rVV10": -0.02}}, {"quantity": "adsorption energy", "definition": "The energy of the path's start less that of the reactants apart. It's negative where the gas binds, before it reacts. That state is only where the aimed path led.", "eV": null}, {"quantity": "reaction energy", "definition": "The energy of the products apart less that of the reactants apart. It's negative where the step releases energy. The surface after was relaxed from this path's end, and may not be in its lowest form.", "eV": {"r²SCAN+rVV10": -0.65, "HSE06-D3(BJ)": -0.65, "rev-vdW-DF2": -0.82, "RPBE": -0.74, "ωB97M-V": -0.74}, "agreement": "The slab's 4 methods with dispersion agree on the sign, and span 0.17 eV, or 26% of r²SCAN+rVV10's value. RPBE, without dispersion, has the same sign as r²SCAN+rVV10.", "zero_point_term_to_add_eV": {"r²SCAN+rVV10": 0.11}}, {"quantity": "reaction energy to the lowest product found", "definition": "The same equation's energy, to the lowest product found, which DFT relaxed from a like state that this or another case had reached on the same face. This case's series take this value. In it Ti126 is bonded to O116, O113, O130, Cl128 and Cl129; O130 is bonded to H131, Ti100 and Ti126.", "eV": {"r²SCAN+rVV10": -1.01, "HSE06-D3(BJ)": -1.05, "rev-vdW-DF2": -1.15, "RPBE": -1.07, "ωB97M-V": -1.18}, "agreement": "The slab's 4 methods with dispersion agree on the sign, and span 0.17 eV, or 17% of r²SCAN+rVV10's value. RPBE, without dispersion, has the same sign as r²SCAN+rVV10."}, {"quantity": "reaction energy before anything leaves", "definition": "The energy of the path's end less that of the reactants apart.", "eV": {"r²SCAN+rVV10": -1.04, "HSE06-D3(BJ)": -0.93, "rev-vdW-DF2": -1.26, "RPBE": -0.78, "ωB97M-V": -0.87}, "agreement": "The slab's 4 methods with dispersion agree on the sign, and span 0.39 eV, or 38% of r²SCAN+rVV10's value. RPBE, without dispersion, has the same sign as r²SCAN+rVV10.", "zero_point_term_to_add_eV": {"r²SCAN+rVV10": 0.11}}, {"quantity": "desorption energy of what leaves", "definition": "The energy of the products apart less that of the path's end. It includes the surface's relaxation afterwards, and no barrier to it was searched for.", "eV": {"r²SCAN+rVV10": 0.4, "HSE06-D3(BJ)": 0.28, "rev-vdW-DF2": 0.44, "RPBE": 0.04, "ωB97M-V": 0.13}, "agreement": "The slab's 4 methods with dispersion agree on the sign, and span 0.31 eV, or 78% of r²SCAN+rVV10's value. RPBE, without dispersion, has the same sign as r²SCAN+rVV10.", "zero_point_term_to_add_eV": {"r²SCAN+rVV10": 0.0}}], "rate_constants": {"about": "log₁₀ of rates in s⁻¹ over one saddle at one site, by harmonic transition-state theory. Each takes its method's energies, and r²SCAN+rVV10's quantum vibrations of the atoms that the zero-point terms cover, with those under 50 cm⁻¹ raised to that. The spread is that of the methods with dispersion. It isn't the whole error, since tunnelling, other paths, anharmonic motion and the other atoms' entropy are left out. None is given where a barrier is too low for the theory, or from a molecule that the method binds by under 3kT. They haven't been checked against measurements, and aren't rates of growth or etching.", "tables": [{"of": "From the path's start over the saddle. The molecule can desorb instead, so this doesn't rank gases by how readily they react. The products lie above this saddle, so the whole step can be far slower.", "rates": [{"celsius": 100, "log10_per_second": {"r²SCAN+rVV10": 11.0, "HSE06-D3(BJ)": null, "rev-vdW-DF2": 11.3, "RPBE": null, "ωB97M-V": null}}, {"celsius": 200, "log10_per_second": {"r²SCAN+rVV10": 11.4, "HSE06-D3(BJ)": null, "rev-vdW-DF2": 11.7, "RPBE": null, "ωB97M-V": null}}, {"celsius": 300, "log10_per_second": {"r²SCAN+rVV10": 11.7, "HSE06-D3(BJ)": null, "rev-vdW-DF2": 11.9, "RPBE": null, "ωB97M-V": null}}, {"celsius": 400, "log10_per_second": {"r²SCAN+rVV10": 11.9, "HSE06-D3(BJ)": null, "rev-vdW-DF2": 12.1, "RPBE": null, "ωB97M-V": null}}]}, {"of": "Backwards from the path's end over the saddle. The molecule can desorb instead, so this doesn't rank gases by how readily they react.", "rates": [{"celsius": 100, "log10_per_second": {"r²SCAN+rVV10": 11.7, "HSE06-D3(BJ)": 11.5, "rev-vdW-DF2": 11.7, "RPBE": null, "ωB97M-V": 11.7}, "spread_in_decades": 0.2}, {"celsius": 200, "log10_per_second": {"r²SCAN+rVV10": 11.8, "HSE06-D3(BJ)": 11.6, "rev-vdW-DF2": 11.8, "RPBE": null, "ωB97M-V": 11.8}, "spread_in_decades": 0.2}, {"celsius": 300, "log10_per_second": {"r²SCAN+rVV10": 11.8, "HSE06-D3(BJ)": 11.7, "rev-vdW-DF2": 11.8, "RPBE": null, "ωB97M-V": null}}, {"celsius": 400, "log10_per_second": {"r²SCAN+rVV10": 11.9, "HSE06-D3(BJ)": 11.8, "rev-vdW-DF2": 11.9, "RPBE": null, "ωB97M-V": null}}]}]}, "notes": ["Where two minima follow each other on the path, the saddle between them wasn't located. They can differ in conformation or in bonding."], "states": {"about": "All of these are r²SCAN+rVV10's, unless a key names another method. An atom's number is its place in the cell, and a bonded neighbour is any atom within about 1.3 times the sum of the covalent radii, which at a saddle can be a mere contact. Energies count from the surface before the step, with any arriving gas far away. An imaginary wavenumber is from DFT's curvature along a direction that the optimiser's model gave, so its size is a lower limit. Stiff vibrations are the harmonic ones above 1300 cm⁻¹, of the atoms around the reacting bonds alone. Atoms' moments are Hirshfeld's. A slab's gap and edges are those of the whole thin slab at its k-points, surface states and underside included, so they aren't the material's own. Those points omit Γ, so they can overstate even the slab's gap, and serve only to compare states. Where a molecule has no bound empty level, its LUMO is a state of its box. The dipole is the whole cell's, and is positive where its positive end is on top.", "in_order": [{"state": "the surface before the step", "is": "a minimum", "lengths_Å": {"Ti126–Cl127": 2.19}, "stiff_vibrations_per_cm": [3822], "bonded_neighbours_Å": {"Ti126": "O116 1.81, O122 1.98, Cl127 2.19, Cl129 2.25, Cl128 2.34", "Cl127": "Ti126 2.19"}, "bader_charges_e": {"Ti126": 2.17, "Cl127": -0.52}, "gap_eV": {"r²SCAN+rVV10": 2.81, "HSE06-D3(BJ)": 3.82}, "band_edges_from_the_vacuum_eV": {"r²SCAN+rVV10": {"highest_filled": -8.02, "lowest_empty": -5.21}, "HSE06-D3(BJ)": {"highest_filled": -8.66, "lowest_empty": -4.83}}, "dipole_e_Å": -0.21}, {"state": "the arriving gas", "is": "a molecule of HO", "stiff_vibrations_per_cm": [3717], "bonded_neighbours_Å": {"O130": "H131 0.97"}, "bader_charges_e": {"O130": -0.56}, "moments_muB": {"molecule": 1.0, "O130": 0.96}, "homo_lumo_gap_eV": {"r²SCAN+rVV10": 2.34, "HSE06-D3(BJ)": 4.1}}, {"state": "the path's start", "is": "a minimum", "energy_eV": -1.17, "lengths_Å": {"Ti126–O130": 1.93, "Ti126–Cl127": 2.39}, "stiff_vibrations_per_cm": [2839, 3804], "bonded_neighbours_Å": {"Ti126": "O116 1.83, O130 1.93, O122 2.03, Cl129 2.26, Cl127 2.39, Cl128 2.44", "Cl127": "Ti126 2.39", "O130": "H131 1.01, Ti126 1.93"}, "bader_charges_e": {"Ti126": 2.21, "Cl127": -0.33, "O130": -0.89, "sum over the atoms from the gas": -0.23}, "moments_muB": {"cell": 1.0, "O130": 0.54, "Cl127": 0.42}, "gap_eV": {"r²SCAN+rVV10": 1.8, "HSE06-D3(BJ)": 2.86}, "dipole_e_Å": -0.37}, {"state": "the saddle", "is": "a saddle", "energy_eV": -1.0, "lengths_Å": {"Ti126–O130": 1.82, "Ti126–Cl127": 2.94}, "angles_deg": {"Cl127–Ti126–O130": 54}, "imaginary_wavenumber_per_cm": 73, "stiff_vibrations_per_cm": [2943, 3780], "bonded_neighbours_Å": {"Ti126": "O130 1.82, O116 1.82, O122 1.99, Cl129 2.26, Cl128 2.40, Cl127 2.94", "Cl127": "Ti126 2.94", "O130": "H131 1.00, Ti126 1.82"}, "bader_charges_e": {"Ti126": 2.24, "Cl127": -0.21, "O130": -1.02}, "moments_muB": {"cell": 1.0, "Cl127": 0.69, "O130": 0.29}, "gap_eV": {"r²SCAN+rVV10": 1.78, "HSE06-D3(BJ)": 2.85}, "dipole_e_Å": -0.48}, {"state": "intermediate 1", "is": "a minimum", "energy_eV": -1.03, "lengths_Å": {"Ti126–O130": 1.8, "Ti126–Cl127": 3.38}}, {"state": "the path's end", "is": "a minimum", "energy_eV": -1.04, "lengths_Å": {"Ti126–O130": 1.86, "Ti126–Cl127": 3.65}, "stiff_vibrations_per_cm": [3306, 3725], "bonded_neighbours_Å": {"Ti126": "O116 1.80, O130 1.86, O122 1.96, Cl129 2.24, Cl128 2.34", "Cl127": "none", "O130": "H131 0.97, Ti126 1.86"}, "bader_charges_e": {"Ti126": 2.23, "Cl127": -0.19, "O130": -1.03}, "moments_muB": {"cell": 1.0, "Cl127": 0.7, "O130": 0.24}, "gap_eV": {"r²SCAN+rVV10": 1.71, "HSE06-D3(BJ)": 2.87}, "dipole_e_Å": -0.33}, {"state": "the surface after the step", "is": "a minimum", "lengths_Å": {"Ti126–O130": 1.75}, "stiff_vibrations_per_cm": [3306, 3813], "bonded_neighbours_Å": {"Ti126": "O130 1.75, O116 1.84, O122 2.01, Cl129 2.27, Cl128 2.37", "O130": "H131 0.99, Ti126 1.75"}, "bader_charges_e": {"Ti126": 2.23, "O130": -1.11}, "gap_eV": {"r²SCAN+rVV10": 2.57, "HSE06-D3(BJ)": 3.56}, "band_edges_from_the_vacuum_eV": {"r²SCAN+rVV10": {"highest_filled": -7.94, "lowest_empty": -5.37}, "HSE06-D3(BJ)": {"highest_filled": -8.56, "lowest_empty": -5.0}}, "dipole_e_Å": -0.32}, {"state": "the leaving gas", "is": "an atom of Cl", "bonded_neighbours_Å": {"Cl127": "none"}, "bader_charges_e": {"Cl127": 0.0}, "moments_muB": {"molecule": 1.0, "Cl127": 1.0}}]}, "structures": {"about": "Positions in Å of the reacting groups and the atoms that hold them, with the vacuum along +z. The slab is periodic in its plane, so two bonded atoms may be printed a cell apart. The minima and saddles are r²SCAN+rVV10's.", "the path's start": "O116 -0.18 4.13 16.26; O122 0.18 2.00 17.39; Ti126 -0.16 3.88 18.08; Cl127 -2.01 2.78 19.11; Cl128 0.92 6.07 17.98; Cl129 1.42 3.38 19.62; O130 -1.61 5.03 18.64; H131 -2.43 5.11 18.05", "the saddle": "O116 -0.01 4.07 16.18; O122 -0.21 1.97 17.42; Ti126 -0.05 3.86 17.99; Cl127 -1.86 2.54 19.89; Cl128 0.82 6.10 17.99; Cl129 1.68 3.28 19.32; O130 -1.65 4.50 18.57; H131 -2.48 4.72 18.05", "the path's end": "O116 0.05 4.03 16.13; O122 -0.03 1.89 17.45; Ti126 -0.15 3.79 17.90; Cl127 -2.25 1.13 19.25; Cl128 -0.62 6.08 18.03; Cl129 1.71 3.87 19.15; O130 -1.74 3.43 18.81; H131 -2.61 3.77 18.56"}, "notes_on_the_results": {"doubts": ["Another proposed path, which might be lower, came to nothing in DFT. It reacted in another way first.", "The radical takes a hydrogen bond from a surface OH neither at the path's start nor at its top saddle. "]}, "run_times": ["search for the lowest product with the learned potential PET-MAD and D3(BJ), 2 runs (131 atoms): 765 to 791 s each on 16 vCPUs (AMD EPYC).", "first guesses at the step's saddles with the learned potential PET-MAD and D3(BJ) (131 atoms): 364 s on 16 vCPUs (Intel Xeon).", "relaxations with a learned potential, and not DFT (129 atoms): 53 s on one shared H100.", "checks of the proposed structures with the learned potential PET-MAD and D3(BJ) (131 atoms): 106 s on 8 vCPUs (AMD EPYC).", "r²SCAN+rVV10 relaxation in our DFT code, with the learned potential PET-MAD choosing the steps, 21 runs (126 to 131 atoms): 73 to 2,483 s each on 16 vCPUs (AMD EPYC, Intel Xeon).", "r²SCAN+rVV10 single point in our DFT code, with a search for lower electronic states, 25 runs (126 to 131 atoms): 210 to 847 s each on 16 vCPUs (AMD EPYC, AMD EPYC 9755, Intel Xeon, Intel Xeon 6975P-C).", "r²SCAN+rVV10 relaxation of a molecule in our DFT code, with the learned potential PET-MAD choosing the steps, 3 runs (1 to 5 atoms): 19 to 76 s each on 8 vCPUs (AMD EPYC).", "r²SCAN+rVV10 single point of a molecule in our DFT code, with a search for lower electronic states, 3 runs (1 to 5 atoms): 20 to 132 s each on 8 vCPUs (AMD EPYC).", "relaxations with the learned potential PET-MAD and D3(BJ) (129 atoms): 249 s on 16 vCPUs (AMD EPYC).", "search for the step's paths with the learned potential PET-MAD and D3(BJ) (131 atoms): 7,490 s on 16 vCPUs (AMD EPYC).", "r²SCAN+rVV10 search for saddles and their ends in our DFT code, with the learned potential PET-MAD choosing the steps, 2 runs (131 atoms): 46,797 to 54,097 s each on 16 vCPUs (Intel Xeon).", "rev-vdW-DF2 single point in our DFT code, with a search for lower electronic states, 6 runs (129 to 131 atoms): 104 to 378 s each on 16 vCPUs (AMD EPYC, Intel Xeon).", "RPBE single point in our DFT code, with a search for lower electronic states, 6 runs (129 to 131 atoms): 93 to 912 s each on 16 vCPUs (AMD EPYC, Intel Xeon).", "HSE06-D3(BJ) single point in our DFT code, with a search for lower electronic states, 4 runs (130 to 131 atoms): 35 to 41 s each on one H100.", "ωB97M-V single point in our DFT code, with a search for lower electronic states, 4 runs (130 to 131 atoms): 86 to 122 s each on one H100.", "rev-vdW-DF2 single point of a molecule in our DFT code, with a search for lower electronic states, 2 runs (1 to 2 atoms): 20 to 61 s each on 8 vCPUs (AMD EPYC).", "RPBE single point of a molecule in our DFT code, with a search for lower electronic states, 2 runs (1 to 2 atoms): 9 to 25 s each on 8 vCPUs (AMD EPYC).", "HSE06-D3(BJ) single point of a molecule in our DFT code, with a search for lower electronic states, 2 runs (1 to 2 atoms): 11 to 29 s each on 8 vCPUs (AMD EPYC).", "ωB97M-V single point of a molecule in our DFT code, with a search for lower electronic states, 2 runs (1 to 2 atoms): 33 to 355 s each on 8 vCPUs (AMD EPYC, Intel Xeon).", "HSE06-D3(BJ) single point in our DFT code, with a search for lower electronic states, 2 runs (129 atoms): 31 to 32 s each on one H200.", "ωB97M-V single point in our DFT code, with a search for lower electronic states, 2 runs (129 atoms): 91 to 95 s each on one H200.", "r²SCAN+rVV10 force constants by finite differences in our DFT code, 8 runs (129 to 131 atoms): 1,274 to 5,534 s each on 16 vCPUs (AMD EPYC, Intel Xeon).", "r²SCAN+rVV10 force constants by finite differences in our DFT code, 2 runs (1 to 2 atoms): 64 to 90 s each on 8 vCPUs (AMD EPYC).", "rev-vdW-DF2 single points on 4 structures in our DFT code, with a search for lower electronic states (131 atoms): 1,255 s on 16 vCPUs (Intel Xeon).", "RPBE single points on 4 structures in our DFT code, with a search for lower electronic states (131 atoms): 2,142 s on 16 vCPUs (Intel Xeon).", "HSE06-D3(BJ) single points on 4 structures in our DFT code, with a search for lower electronic states (131 atoms): 120 s on one H100.", "ωB97M-V single points on 4 structures in our DFT code, with a search for lower electronic states (131 atoms): 460 s on one H100."]}